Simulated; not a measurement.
{"formula": "Nb3MnFe8", "space_group": "R3m", "property": "orbital make-up of the electronic states", "method": {"name": "r²SCAN, with Löwdin's projections of the states", "program": "our DFT code", "known_error": "In our tests on 61 crystals, our DFT code and VASP agreed within 0.05 eV on a centre and 1 point on a share nine times in ten, but another choice of orbitals often changes a share by 10 to 60% of itself, and typically moves a centre by 0.1 eV, or by 0.3 for an early metal's d and 0.7 for a metal's p."}, "notes": ["Our DFT code projects the states on free atoms' orbitals, made orthogonal by Löwdin's method, and our own script averages over energy, so counts and shares are approximate.", "A shell's centre is the mean energy of the middle 80% of its filled states, over all its element's atoms, and its marks are the means around their 10% and 90% points. Its count includes its share of the bonds, so a formally empty shell has one too.", "Energies are from the Fermi level, and states are counted down to −12 eV, or −17 for Nb 4d. A shell may have gaps between its marks, so its centre is a mean and needn't be a level. Weight in a distant band can pull a mark far out, and the centre too.", "Densities of states are of both spins, and are converged to about 5%, except beside narrow peaks and in dips. Those at the Fermi level are averaged over about 0.1 eV, so beside a steep edge they take in its tail.", "The rest of the states lies in shells that aren't named, such as most elements' outer s, or in no orbital, as between the atoms. Most metals' empty p shells aren't projected on, so their neighbours' counts and shares take in part of that weight.", "The remaining notes are on the crystal's structure and ground state.", "r²SCAN puts the magnetic metals Cr, Fe and Co too low in energy beside many of their compounds, so one that has been made can seem unstable, most of all where that element is among its competing phases.", "r²SCAN can give a metal moments that are too large, or that the real one lacks, and can choose the wrong order."], "values": {"filled_shells": {"Nb 4d": {"electrons_per_atom": 4.4, "centre_eV": -2.5, "lower_mark_eV": -4.7, "upper_mark_eV": -0.6}, "Mn 3d": {"electrons_per_atom": 5.6, "centre_eV": -2.51, "lower_mark_eV": -4.2, "upper_mark_eV": -1.1}, "Fe 3d": {"electrons_per_atom": 6.7, "centre_eV": -2.61, "lower_mark_eV": -4.5, "upper_mark_eV": -1.0}}, "states_at_the_fermi_level_per_eV_per_atom": 0.73, "mean_states_per_eV_per_atom_in_ranges_from_the_fermi_level": {"−1.5 to 0 eV": 1.09, "−0.3 to 0 eV": 0.68, "0 to 0.3 eV": 0.76, "0 to 1.5 eV": 0.87}, "shares_at_the_fermi_level_percent": {"Fe 3d": 45, "Nb 4d": 43, "Mn 3d": 2, "the rest": 10}, "states_at_the_fermi_level_per_eV_per_atom_of_its_element": {"Nb 4d": 1.26, "Mn 3d": 0.17, "Fe 3d": 0.49}}, "structure": {"cell": {"a": 4.84, "c": 23.775}, "sites": [["Nb", "3a", 0, 0, 0], ["Nb", "3a", 0, 0, 0.1272], ["Nb", "3a", 0, 0, 0.5062], ["Mn", "3a", 0, 0, 0.628], ["Fe", "3a", 0, 0, 0.3151], ["Fe", "3a", 0, 0, 0.8151], ["Fe", "9b", 0.1669, 0.8331, 0.3982], ["Fe", "9b", 0.1671, 0.8329, 0.899]], "relaxed_in": "r²SCAN", "starting_structure": "a calculated one from the Alexandria database"}, "ground_state": {"method": "r²SCAN", "program": "our DFT code", "energy_above_hull_meV_per_atom": 4, "magnetic_order": "ferrimagnetic"}, "notes_on_the_results": {"notes": ["Within 1.5 eV of the Fermi level the density of states, per eV and atom and averaged over about 0.1 eV, is highest (1.86) at −1.30 eV. It stays above half of that from −2.68 to −0.73 eV, which reaches beyond those 1.5 eV. Within 1.5 eV of the Fermi level it is lowest (0.34) at −0.50 eV."]}, "run_times": {"this_property": ["Our DFT code, r²SCAN single point with density of states (12 atoms, 9×9×9 k-mesh, 16×16×16 k-mesh for the density of states, spin-polarised): 2.9 min on 16 vCPUs (AMD EPYC)."]}}